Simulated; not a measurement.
{"step": "AlH2(N(CH3)3)* → AlH(N(CH3)3)* + H*", "face": "Ni(111)", "about": "Part of a network of reactions for the thermal atomic layer deposition of Ni on itself. The slab was cut from the crystal at rev-vdW-DF2's lattice (a = 3.497 Å), and is 6.1 Å thick, with its lowest 50% of atoms held. It's a magnet in rev-vdW-DF2, with up to 0.7 μB on an atom, and the learned potentials that proposed its structures take no spin. In rev-vdW-DF2's tests of this slab with Cl, CO and an adatom, a finer k-mesh than the energies' moved an energy of adsorption by up to 0.01 eV (0.8%), a wider cell (where the site was the same) by 0.007 eV (0.4%), and more held layers by 0.01 eV (0.6%), where the percentages are of those energies' mean size. r²SCAN+rVV10 makes the clean slab a stronger magnet than rev-vdW-DF2 does (0.81 μB an atom against 0.65), and can stand apart on it: counted from CH₄ and H₂, it puts a C atom 0.48 eV higher, against at most 0.13 on the pure metals without spin.", "method": "Plane-wave PAW DFT in our DFT code. rev-vdW-DF2 made the structures and vibrations, from starts that learned potentials proposed, and r²SCAN+rVV10, optB88-vdW and RPBE are single points on those structures. optB88-vdW is close kin to rev-vdW-DF2, so their agreement shows little, and RPBE has no dispersion, so it binds large fragments too weakly. A star marks what is adsorbed. Each fragment is alone in its cell on a clean face, where a film that grows is crowded and rough. Energies are electronic, with no zero-point energy unless they say so. The slab is Ni64, with its lowest 32 atoms held, in a cell of 0.85 nm² by 25 Å, with a dipole correction. Its k-mesh is 2×2 shifted for structures and 3×3 shifted for energies, which are extrapolated from a Gaussian smearing of 0.2 eV. Each energy had a search for lower electronic states. rev-vdW-DF2's also tested for a magnet, and the other methods have spin only where it found one. Wavenumbers are with the slab held still, so by the reduced mass the stretch of a bond to one of its atoms is too low, by up to about half where that atom is much the lighter. Reactants and products are each at their lowest found, and apart, from runs that aren't among those timed here. Atoms count as bonded within 1.22 times the sum of their covalent radii plus 0.1 Å, and hollows of different stacking aren't told apart.", "search": "The learned potential PET-MAD began 18 scans and 40 guesses with the bonds half made, and refined the lowest, which it also tried at 24 other places. Another learned potential climbed from 32 copies of the lowest tops. DFT tried 4 of the lowest paths, and a lower one may exist. Moves between sites and conformers are taken to be faster than the step. One calculator jumped between all these structures, which is the likely cause of any warning on its trajectory's energy.", "known_errors": ["Against 15 barriers of small molecules on Ru, Rh, Ir and NiAl, derived from measurements (three are those of functionals that match molecular beams, one of them RPBE), the mean absolute error was 0.41 eV (46% of the mean size) in rev-vdW-DF2, 0.50 (55%) in r²SCAN+rVV10, 0.35 (39%) in optB88-vdW and 0.16 (18%) in RPBE. On average rev-vdW-DF2 put the 7 from the gas 0.56 eV (77%) too low, the 5 splittings on the surface 0.29 eV (31%) too low and the 3 recombinations 0.28 eV (22%) too high. In rev-vdW-DF2, 29 differences between them of over 0.2 eV (0.87 on average) were 58% off, and 86% had the right sign. So rev-vdW-DF2 missed our pass mark (0.2 eV and 25%, with differences under 50% off and 85% right in sign). RPBE met it. Trends between faces are barely tested. No measured case had a halogen, a precursor or a large ligand, or was on Mo or a silicide.", "In all 26 whole reactions that were checked against tabulated enthalpies (of metal halides, carbonyls and RuO₄), all four methods put the way from the gaseous precursor to the film too far uphill, by a mean 1.6 to 1.9 eV a molecule (47% to 57% of the mean size). Their spread doesn't show this error, and how it's shared among the steps is unknown.", "A random 162 steps were searched again on PET-MAD alone, about three times as hard and from another seed. In rev-vdW-DF2 its top was over 0.1 eV lower (about 14% of a typical barrier) in 24, and that much higher in 11. Only 10 of the lower ones were converged saddles that lead to the products, and those were at most 0.5 eV lower.", "As a test of the program alone, VASP made r²SCAN+rVV10 single points on the same structures for 1099 steps of smaller fragments without spin. Its barriers differed from our DFT code's by a mean 0.004 eV (0.6% of their mean size), and by at most 0.03."], "outcome": "The top is a saddle that was converged on DFT's forces, with a negative curvature along its mode. DFT relaxations from its two sides gave the structures before and after it. Those could stop at 0.05 eV/Å, so either may be a shelf and no true minimum.", "top_above_the_reactants_eV": {"rev-vdW-DF2": 0.02, "r²SCAN+rVV10": 0.06, "optB88-vdW": 0.04, "RPBE": 0.01, "range": "0.05 eV, of values near zero (0.04 eV without RPBE)"}, "reaction_energy_eV": {"rev-vdW-DF2": -0.21, "r²SCAN+rVV10": -0.12, "optB88-vdW": -0.17, "RPBE": -0.21, "range": "0.09 eV, 51% of their mean size (0.09 eV without RPBE)", "signs": "agree"}, "rates": {"about": "By transition-state theory, at kT/h over the highest in free energy of the top and the two sides, with no tunnelling, diffusion or count of equivalent paths. Where two fragments meet, a constant is per site, and is to be multiplied by both coverages. The adsorbate's atoms vibrate harmonically on a rigid slab, with imaginary modes and those under 50 cm⁻¹ raised to that, which understates the entropy of what is loosely bound.", "°C": [200, 300, 400], "forward": {"rev-vdW-DF2_zero_point_change_to_the_top_eV": -0.05, "rev-vdW-DF2_prefactor_over_the_top_at_300_°C_per_s": "1.2e+13", "log10_rate_constant_per_s": {"rev-vdW-DF2": [13.0, 13.1, 13.1], "r²SCAN+rVV10": [12.9, 13.0, 13.1], "optB88-vdW": [13.0, 13.1, 13.1], "RPBE": [13.0, 13.1, 13.1], "range": [0.1, 0.1, 0.0], "range_without_RPBE": [0.1, 0.1, 0.0]}}, "backward": {"rev-vdW-DF2_zero_point_change_to_the_top_eV": -0.04, "rev-vdW-DF2_prefactor_over_the_top_at_300_°C_per_s": "1.1e+13", "log10_rate_constant_per_s": {"rev-vdW-DF2": [10.7, 11.2, 11.5], "r²SCAN+rVV10": [11.6, 11.9, 12.1], "optB88-vdW": [11.1, 11.5, 11.8], "RPBE": [10.6, 11.1, 11.5], "range": [1.0, 0.8, 0.6], "range_without_RPBE": [0.9, 0.7, 0.6]}}}, "in_rev-vdW-DF2": {"apart": {"AlH2(N(CH3)3)*": "Al to 3 Ni; H to 1 Ni (×2)", "AlH(N(CH3)3)*": "Al to 3 Ni; H to 1 Ni", "H*": "H to 3 Ni"}, "along_the_path": {"before": {"eV_against_the_top_on_the_structures_mesh": -0.03, "parting_Al1–H15_Å": 1.83, "bonded": "Al to 3 Ni; H to 1 Ni (×2)"}, "top": {"eV_against_the_top_on_the_structures_mesh": 0.0, "parting_Al1–H15_Å": 2.04, "bonded": "Al to 3 Ni; H to 1 Ni (×2)"}, "after": {"eV_against_the_top_on_the_structures_mesh": -0.17, "parting_Al1–H15_Å": 2.74, "bonded": "Al to 3 Ni; H to 3 Ni; H to 1 Ni"}}, "at_the_top": {"bonds_to_the_slab_Å": {"Al1–Ni(s)": [2.23, 2.26, 2.28], "H15–Ni(s)": [1.54], "H16–Ni(s)": [1.59]}, "own_bonds_Å": {"Al1–N6": 2.0, "C2–N6": 1.49, "N6–C7": 1.49, "N6–C11": 1.49, "Al1–H16": 1.82}, "bader_charge_e": 1.14, "bader_charges_e": {"Al1": 2.0, "C2": 0.28, "N6": -1.16, "C7": 0.26, "C11": 0.27}, "work_function_eV": {"clean": 5.33, "with_it": 2.59}, "d_band_centre_of_the_bonded_atoms_when_clean_eV": -1.46, "moment_of_the_cell_μB": {"clean": 41.45, "with_it": 40.01}, "largest_move_of_a_slab_atom_Å": 0.13, "wavenumbers_cm-1": "361i 44 52 55 140 156 158 232 255 262 281 282 298 375 406 408 411 549 794 863 971 981 1037 1084 1084 1224 1225 1226 1393 1393 1423 1429 1433 1434 1450 1451 1462 1467 1611 2923 2926 2932 3008 3010 3012 3033 3035 3041", "structure_Å": "Al1 0.00 0.00 1.68; C2 -0.62 0.64 4.41; H3 -1.55 0.08 4.25; H4 -0.36 0.64 5.48; H5 -0.77 1.67 4.07; N6 0.47 0.01 3.62; C7 1.74 0.78 3.78; H8 2.52 0.33 3.16; H9 1.58 1.82 3.44; H10 2.04 0.78 4.85; C11 0.68 -1.40 4.04; H12 -0.25 -1.96 3.89; H13 1.46 -1.85 3.41; H14 0.98 -1.43 5.10; H15 -0.60 1.93 1.40; H16 -1.62 -0.84 1.67; Ni(s) -1.42 -0.83 0.09; Ni(s) -0.11 1.48 0.01; Ni(s) 1.21 -0.82 -0.04"}}, "run_times": ["a search for a fragment's poses with the learned potential PET-MAD (80 atoms): 846 s on 16 vCPUs (AMD EPYC).", "a search for a step's saddles with the learned potential PET-MAD (80 atoms): 1,336 s on 16 vCPUs (Intel Xeon).", "rev-vdW-DF2 search for a saddle and its ends in our DFT code, with the learned potential PET-MAD choosing the steps, 2 runs (80 atoms): 599 to 1,289 s each on 16 vCPUs (Intel Xeon).", "rev-vdW-DF2 relaxation of a slab in our DFT code (64 atoms): 78 s on 16 vCPUs (AMD EPYC).", "rev-vdW-DF2 single point on a slab in our DFT code, with a search for lower electronic states, 3 runs (64 to 80 atoms): 123 to 237 s each on 16 vCPUs (AMD EPYC).", "r²SCAN+rVV10 single point on a slab in our DFT code, with a search for lower electronic states, 2 runs (64 to 80 atoms): 804 to 859 s each on 16 vCPUs (AMD EPYC).", "optB88-vdW single point on a slab in our DFT code, with a search for lower electronic states, 2 runs (64 to 80 atoms): 279 to 463 s each on 16 vCPUs (AMD EPYC, Intel Xeon).", "RPBE single point on a slab in our DFT code, with a search for lower electronic states, 2 runs (64 to 80 atoms): 128 to 187 s each on 16 vCPUs (AMD EPYC, Intel Xeon).", "searches for saddles and their ends with a learned potential, and not DFT (80 atoms): 20 s on one shared H100.", "rev-vdW-DF2 force constants of an adsorbate by finite differences in our DFT code, 3 runs (80 atoms): 493 to 1,633 s each on 16 vCPUs (AMD EPYC, Intel Xeon)."]}